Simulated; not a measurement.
{"formula": "SrTe", "space_group": "Fm-3m", "property": "an insulator's gap by self-consistent GW, the same whatever the starting functional", "method": {"name": "QSGW, starting from the crystal as relaxed in r²SCAN+rVV10", "program": "VASP 6.6.1; our DFT code", "as_run": ["QSGW, by VASP on top of our DFT code's G₀W₀, on the structure that r²SCAN+rVV10 relaxed in our DFT code, without spin–orbit coupling or phonons. Starting from HSE06, the levels and orbitals are iterated in both G and the screening."], "by_quantity": ["band gap, least direct gap: QSGW"], "in_general": "Quasiparticle self-consistent GW iterates the levels and orbitals until they reproduce themselves, so it doesn't depend on the starting functional. Its screening lacks the attraction between electrons and holes and is too weak, so its gaps were 0.55 eV wider than measured ones on average over 154 crystals (Großmann and colleagues, 2025). Spin–orbit coupling and phonons, which both narrow gaps, are left out. Our DFT code calculates the first step and VASP the further cycles. Our own scripts extrapolate the first step in plane waves and k-points, add the cycles' change, corrected for their coarse mesh, and interpolate onto denser bands."}, "notes": ["QSGW, by VASP on top of our DFT code's G₀W₀, on the structure that r²SCAN+rVV10 relaxed in our DFT code, without spin–orbit coupling or phonons. Starting from HSE06, the levels and orbitals are iterated in both G and the screening.", "Spin–orbit coupling on Te can narrow the gap by tenths of an eV or more where its p or d states form a band edge, above all a degenerate one."], "structure": {"cell": {"a": 6.666}, "sites": [["Sr", "4a", 0, 0, 0], ["Te", "4b", 0.5, 0.5, 0.5]], "relaxed_in": "r²SCAN+rVV10", "starting_structure": "a calculated one from the Materials Project"}, "values": {"band_gap_by_QSGW_in_eV": 3.68, "least_direct_gap_by_QSGW_in_eV": 4.52}, "notes_on_the_results": {"notes": ["Band gap by QSGW: 3.68 eV, indirect, from Γ to X. The least direct gap is 4.52 eV, at X.", "Between the two edge states HSE06 gives a gap of 2.45 eV, one step of GW from it gives 3.37 and QSGW gives 3.68."], "on_the_method": {"caveats": ["The numerical error is about ±0.09 eV, its largest part from the first step's extrapolations."], "uncertainty_of_the_calculation": {"band gap": "0.09 eV"}}}, "run_times": {"this_calculation": ["Our DFT code, G₀W₀@HSE06 quasiparticle energies with their ground state, 2 runs (2 atoms, 181 bands, 100 eV screening cutoff): 36 s (3×3×3 k-mesh) and 42 s (4×4×4 k-mesh) on 4 vCPUs.", "Our DFT code, G₀W₀@r²SCAN quasiparticle energies with their ground state, 4 runs (2 atoms, 2×2×2 k-mesh): from 3 s (181 bands, 100 eV screening cutoff) to 2.5 min (1,358 bands, 400 eV screening cutoff) on 4 vCPUs (AMD EPYC), summing to 3.0 min.", "Our DFT code, r²SCAN+rVV10 single point with band energies (2 atoms, 5×5×5 k-mesh, bands at 7 k-points): 5 s on 4 vCPUs (Intel Xeon Platinum 8175M)."]}}